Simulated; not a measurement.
{"formula": "Sr3Ta6Si4O26", "space_group": "P-62m", "property": "lattice thermal conductivity", "of": {"temperature_K": 300}, "method": {"name": "the phonons' Boltzmann equation with three-phonon, four-phonon and isotope scattering, and wave-like tunnelling between branches, on forces from r²SCAN", "program": "The DFT code, phono3py 4.13 and FourPhonon 1.3, with our own scripts for the force constants", "known_error": "In our test of r²SCAN near 300 K on 7 crystals with such strongly damped phonons, it was typically a factor of 1.4 from the measured value, and mostly too low."}, "notes": ["The conductivity is a mean over directions, for the perfect lattice as it is at 0 K, whether or not that survives to this temperature.", "The force constants were fitted to the forces in 38 randomly displaced supercells, with Born charges found by perturbation theory with r²SCAN.", "The strongest bonds set the cubic forces' share, which says little of a loosely held atom.", "The carriers' medians are weighted by the heat that each mode carries, and that of the free path needn't be the product of the other two. These medians follow whichever modes still carry the heat, so more scattering can raise them.", "Branches are counted from the lowest at each wavevector.", "The phonons' mesh has 125 wavevectors, and a listed mode's share of the heat is that of all its equivalent wavevectors together. The modes nearest Γ also stand for the longer waves that the mesh misses, so their shares, and those of the lowest frequencies, depend on the mesh. The four-phonon rates are sampled at random, so the lifetime and share of a mode that is scattered mostly that way can be far off.", "Tunnelling between branches is in the conductivity, and is left out of the shares of the heat and of the medians.", "The grains' walls are taken to scatter every phonon. The values by axis within one grain have the bulk crystal's tunnelling.", "An element's sites are numbered in the order in which the structure lists them.", "Wavevectors q are in the reciprocal axes of the conventional cell.", "The values leave out spin–orbit coupling.", "The remaining notes are on the crystal's structure and ground state.", "In a wide-gap oxide of Ti, V, Nb, Ta, Mo or W, the gap in r²SCAN is typically 0 to 15% below the measured edge of absorption, by our tests."], "caution": "Some of these results are doubtful; see the notes after them.", "structure": {"cell": {"a": 8.932, "c": 7.633}, "sites": [["Sr", "3f", 0.3993, 0, 0], ["Ta", "6i", 0.7616, 0, 0.255], ["Si", "4h", "1/3", "2/3", 0.2891], ["O", "2d", "1/3", "2/3", 0.5], ["O", "3f", 0.7848, 0, 0], ["O", "3g", 0.713, 0, 0.5], ["O", "6i", 0.187, 0, 0.2713], ["O", "12l", 0.1774, 0.6868, 0.2061]], "relaxed_in": "r²SCAN", "starting_structure": "a measured one from the Crystallography Open Database"}, "values": {"conductivity_W_per_m_K": 1.5, "conductivity_by_axis_W_per_m_K": {"a": 1.1, "b": 1.1, "c": 2.1}, "isotopically_pure_conductivity_W_per_m_K": 1.5, "conductivity_in_100_nm_grains_W_per_m_K": 1.4, "conductivity_by_axis_within_one_100_nm_grain_W_per_m_K": {"a": 1.1, "b": 1.1, "c": 2.1}, "frequency_below_which_heat_is_carried_in_100_nm_grains_cm-1": {"50%": 148, "90%": 658}, "percent_of_heat_by_the_lowest_three_branches_in_100_nm_grains": 19, "lattice_thermal_diffusivity_mm2_per_s": 0.66, "isochoric_heat_capacity_MJ_per_m3_K": 2.21, "heat_carriers": {"median_free_path_nm": 1.7, "median_speed_km_per_s": 2.2, "median_lifetime_ps": 0.76, "percent_of_heat_capacity_that_carries_half_the_heat": 4.0}, "frequency_below_which_heat_is_carried_cm-1": {"50%": 131, "90%": 657}, "percent_of_heat_by_frequency_cm-1": {"0 to 100": 45, "100 to 200": 13, "200 to 300": 10, "300 to 400": 7, "400 to 500": 2, "500 to 600": 7, "600 to 700": 7, "700 to 800": 4, "over 800": 4}, "percent_of_heat_by_branch": {"1": 10, "2": 8, "3": 3, "4": 10, "5": 1, "6": 0, "7 to 117": 68}, "modes_that_carry_the_most_heat": [{"branch": 1, "at": "q = (1/5, 0, 0)", "equivalent_wavevectors": 6, "frequency_cm-1": 26, "speed_km_per_s": 2.6, "lifetime_ps": 8.7, "percent_of_heat": 5.3}, {"branch": 4, "at": "q = (0, 0, 1/5)", "equivalent_wavevectors": 2, "frequency_cm-1": 50, "speed_km_per_s": 5.0, "lifetime_ps": 4.8, "percent_of_heat": 4.3}, {"branch": 4, "at": "q = (1/5, 0, 1/5)", "equivalent_wavevectors": 12, "frequency_cm-1": 63, "speed_km_per_s": 2.8, "lifetime_ps": 2.5, "percent_of_heat": 3.2}, {"branch": 1, "at": "q = (1/5, 0, 1/5)", "equivalent_wavevectors": 12, "frequency_cm-1": 38, "speed_km_per_s": 2.3, "lifetime_ps": 2.5, "percent_of_heat": 2.3}, {"branch": 2, "at": "q = (0, 0, 1/5)", "equivalent_wavevectors": 2, "frequency_cm-1": 26, "speed_km_per_s": 2.5, "lifetime_ps": 8.8, "percent_of_heat": 2.0}, {"branch": 1, "at": "q = (0, 0, 1/5)", "equivalent_wavevectors": 2, "frequency_cm-1": 26, "speed_km_per_s": 2.5, "lifetime_ps": 8.8, "percent_of_heat": 2.0}, {"branch": 96, "at": "q = (1/5, 1/5, 1/5)", "equivalent_wavevectors": 12, "frequency_cm-1": 658, "speed_km_per_s": 12, "lifetime_ps": 0.23, "percent_of_heat": 1.9}, {"branch": 96, "at": "q = (1/5, 0, 1/5)", "equivalent_wavevectors": 12, "frequency_cm-1": 690, "speed_km_per_s": 14, "lifetime_ps": 0.18, "percent_of_heat": 1.9}], "heat_capacity_weighted_anharmonic_linewidth_percent_of_frequency": 5.8, "cubic_forces_at_classical_thermal_displacements_percent_of_harmonic": 14, "four_phonon_percent_of_heat_carrying_phonons_scattering": 18, "tunnelling_percent_of_conductivity": 51}, "ground_state": {"method": "r²SCAN", "program": "dft", "energy_above_hull_meV_per_atom": 5, "magnetic_order": "none"}, "notes_on_the_results": {"notes": ["The conductivity would be 14% higher without four-phonon scattering, and unchanged in the relaxation-time approximation.", "Our own correction for the longest sound waves, which phono3py's mesh samples poorly, gives 5% of the conductivity.", "Tunnelling isn't calculated again for the mean values without four-phonon scattering, with one isotope of each element and in grains, but is held at 0.75 W/(m K).", "By the fitted force constants, the lowest optical mode at Γ is 46 cm⁻¹, moving the atoms mostly perpendicular to c, with 68% of its kinetic energy on Sr and 26% on O (25% on O5); and the lowest mode of the waves that double the cell, at M, is 40 cm⁻¹, moving the atoms mostly perpendicular to c, with 42% of its kinetic energy on O (20% on O5 and 10% on O2), 41% on Ta and 10% on Sr.", "At 300 K its phonons are strongly damped. Heat then also shifts their frequencies, which is left out, and can change the value by a third or more.", "A separate calculation of its harmonic spectrum, by frozen waves, found no imaginary mode at its own wavevectors."]}, "run_times": {"this_property": ["Drawing of randomly displaced supercells: 3 s on 4 vCPUs (Intel Xeon).", "r²SCAN single point, 42 runs: from 10 s (117 atoms, 2 k-points) to 75 s (156 atoms, 2 k-points) on 16 vCPUs, summing to 16 min.", "r²SCAN DFPT permittivity and Born charges with their ground state (39 atoms, 3×3×3 k-mesh, further k-points of its own for the field's response): 52 s on 16 vCPUs (AMD EPYC).", "phono3py and FourPhonon, phonon Boltzmann transport with three-phonon scattering and randomly sampled four-phonon processes, after a fit of force constants to given forces (39 atoms, 125 three-phonon q-points): 4.8 min on 16 vCPUs (AMD EPYC).", "Together these used 5.7 vCPU-hours."]}}